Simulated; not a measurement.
{"formula": "In8SbAs7", "space_group": "F-43m", "property": "relaxed structure and formation energy", "method": {"name": "r²SCAN+rVV10", "program": "dft", "known_error": "On compounds with a large volume per atom in our tests, it missed measured formation enthalpies by 0.06 eV per atom and volumes by 1.7% on average. Its competing phases and elements may have used one too. Put on one zero, their energies agreed within 0.13 meV per atom in nine of ten, but about one magnetic run in fifty ended in another state."}, "notes": ["A learned potential took the relaxation's first steps, and DFT finished it. No distortion of lower symmetry was looked for, except any that an order of spins or orbitals brings, so the crystal may be unstable against one.", "The values with spin–orbit coupling rest on a further run, with no atom moved. All the others leave it out.", "The hull is built from a list of measured and predicted phases of these elements, in the same method. Most of those were relaxed by a learned potential and then loosely by DFT, which in a few left the potential's cell as it was.", "A label such as In1 counts that element's sites, in the structure's order.", "The formation energy is relative to fcc In, rhombohedral Sb and grey As.", "Our list of phases has no other structure of this formula, so none was compared."], "caution": "Some of these results are doubtful; see the notes after them.", "values": {"formation_energy_eV_per_atom": -0.328, "energy_above_hull_meV_per_atom": 12, "cohesive_energy_eV_per_atom": 3.17, "band_gap_eV": 0.0, "states_at_fermi_level_per_eV_per_atom": 0.002, "unenhanced_sommerfeld_coefficient_mJ_per_K2_per_mol_of_atoms": 0.004, "density_g_per_cm3": 5.62, "volume_Å3_per_atom": 28.92, "magnetic_order": "none", "formation_energy_with_spin_orbit_eV_per_atom": -0.33, "band_gap_with_spin_orbit_eV": 0.0, "states_at_fermi_level_with_spin_orbit_per_eV_per_atom": 0.0, "dimensions_of_bonding": 3, "is_polar": false, "nearest_neighbours_Å": {"In–As": 2.63, "In–Sb": 2.75}, "neighbours": {"In1": "3 As at 2.63 Å and 1 Sb at 2.75 Å [InAs₃, with angles of 111°]", "In2": "4 As (1 at 2.65 and 3 at 2.66 Å) [InAs₄ tetrahedron]", "Sb": "4 In at 2.75 Å [tetrahedron]", "As1": "4 In at 2.65 Å", "As2": "4 In (2 at 2.63 and 2 at 2.66 Å)"}, "lowest_mixture_of_other_formulas": [{"formula": "InAs", "space_group": "F-43m", "share_of_atoms": 0.875, "formation_energy_eV_per_atom": -0.36, "structure_is_from": "the Materials Project"}, {"formula": "InSb", "space_group": "F-43m", "share_of_atoms": 0.125, "formation_energy_eV_per_atom": -0.201, "structure_is_from": "the Materials Project"}], "energy_above_that_mixture_meV_per_atom": 12}, "structure": {"cell": {"a": 12.278}, "sites": [["In", "16e", 0.1295, 0.1295, 0.1295], ["In", "16e", 0.6247, 0.6247, 0.6247], ["Sb", "4a", 0, 0, 0], ["As", "4b", 0.5, 0.5, 0.5], ["As", "24g", 0.5005, 0.25, 0.25]], "relaxed_in": "r²SCAN+rVV10", "before_relaxation": {"source": "an ordered model of a disordered alloy, made by putting other elements into a structure from the Materials Project or the Crystallography Open Database and relaxing it with the learned potential PET-OMat", "space_group": "F-43m", "cell": {"a": 12.496}, "sites": [["In", "16e", 0.1294, 0.1294, 0.1294], ["In", "16e", 0.6246, 0.6246, 0.6246], ["Sb", "4a", 0, 0, 0], ["As", "4b", 0.5, 0.5, 0.5], ["As", "24g", 0.5003, 0.25, 0.25]]}}, "notes_on_the_results": {"notes": ["The states at the Fermi level are averaged over about 0.1 eV. The mesh of k-points doesn't resolve so few, so they and the Sommerfeld coefficient are only rough.", "No moments survive from a start with parallel spins.", "Any gap is under 0.05 eV, as the valence and conduction bands touch or nearly do. They are at most 0.01 eV apart.", "With spin–orbit coupling it has no gap, as the valence and conduction bands touch. Without it there is none, as they touch.", "Its bands, in r²SCAN+rVV10, touch or overlap only slightly, and that functional can close a real gap."]}, "run_times": {"relaxation_and_ground_state": ["The learned potential PET-MAD, first guess at the structure, which DFT may not use (16 atoms): 15 s on 4 vCPUs (AMD EPYC).", "r²SCAN+rVV10 single point, 3 runs (16 atoms): from 18 s (3×3×3 k-mesh, spin-polarised) to 28 s (4×4×4 k-mesh, spin-polarised, light settings) on 4 vCPUs (AMD EPYC), summing to 65 s.", "r²SCAN+rVV10 single point (16 atoms, 8×8×8 k-mesh): 12 s on 16 vCPUs (AMD EPYC).", "r²SCAN+rVV10 relaxation (16 atoms, 5×5×5 k-mesh, 4 steps): 8 s on 16 vCPUs (AMD EPYC).", "r²SCAN+rVV10 single point with band energies, 2 runs (16 atoms, 5×5×5 k-mesh): 17 s (bands at 29 k-points) and 27 s (bands at 72 k-points) on 16 vCPUs (AMD EPYC).", "r²SCAN+rVV10 single point with band energies (16 atoms, 5×5×5 k-mesh, bands at 2 k-points): 27 s on 4 vCPUs (AMD EPYC).", "r²SCAN+rVV10 single point with density of states (16 atoms, 4×4×4 k-mesh, 8×8×8 k-mesh for the density of states): 18 s on 16 vCPUs (AMD EPYC).", "r²SCAN+rVV10+SOC single point with density of states (16 atoms, 4×4×4 k-mesh, 8×8×8 k-mesh for the density of states): 2.1 min on 16 vCPUs (AMD EPYC).", "r²SCAN+rVV10+SOC single point with band energies (16 atoms, 4×4×4 k-mesh, bands at 6 k-points): 19 s on 16 vCPUs (AMD EPYC).", "Together these used 68 vCPU-minutes."]}}